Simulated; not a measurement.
{"formula": "YAsO4", "space_group": "I4_1/amd", "property": "point defect", "of": {"defect": "As vacancy"}, "method": {"name": "HSE06 supercell at one k-point, with the atoms held where r²SCAN left them after a search in PBEsol, and corrected for its size", "program": "VASP 6.6.1, with our DFT code for the band gap and the permittivities, and pydefect 0.10.1 for the correction", "known_error": "This sort of defect wasn't checked systematically, but donors' levels deeper than 0.1 eV were 0.3 eV from measured ones on average, and anion vacancies' 0.5 eV; it binds localised holes less deeply than our study in r²SCAN, by up to 2 eV in the widest gaps."}, "notes": ["Charges from +3 to −5 were calculated, in a supercell of 48 atoms whose images lie 9.5 Å apart. There, at one mean-value k-point, away from Γ, VASP relaxed 65 defect structures with PBEsol, and then, with r²SCAN, the best at each charge that the defect held. A relaxation stops, often at its first step in the second functional, once it is predicted to gain under 4 meV more in the first or 8 meV in the second, and that gain is counted. One that runs out of steps may have up to 50 meV left. The size correction (after Kumagai and Oba) uses a static permittivity of 8.9 to 10.2 by axis.", "Only the nearest neighbours are listed, so longer bonds may be left out.", "The remaining notes are on the crystal's structure and ground state.", "The gap in r²SCAN is typically 20 to 30% too narrow, by our tests."], "caution": "Some of these results are doubtful; see the notes after them.", "structure": {"origin_choice": 2, "cell": {"a": 7.067, "c": 6.297}, "sites": [["Y", "4a", 0, 0.75, 0.125], ["As", "4b", 0, 0.25, 0.375], ["O", "16h", 0, 0.0686, 0.2008]], "relaxed_in": "r²SCAN", "starting_structure": "a calculated one from the Materials Project"}, "values": {"host_band_gap_eV": 6.11, "stable_charges": [2, 1, -1, -3, -5], "further_charges_may_be_stable": true, "transition_levels": [{"charges": "+2/+1", "above_valence_band_eV": 1.54, "below_conduction_band_eV": 4.57}, {"charges": "+1/-1", "above_valence_band_eV": 3.32, "below_conduction_band_eV": 2.79}, {"charges": "-1/-3", "above_valence_band_eV": 4.11, "below_conduction_band_eV": 2.0}, {"charges": "-3/-5", "above_valence_band_eV": 4.41, "below_conduction_band_eV": 1.7}]}, "ground_state": {"method": "r²SCAN", "program": "our DFT code", "energy_above_hull_meV_per_atom": 0, "magnetic_order": "none"}, "notes_on_the_results": {"notes": ["VASP then ran HSE06 on ten of the defect's structures and on the perfect cell, with the atoms held. Those are the states that were stable in r²SCAN or might become so, and the hybrid hasn't tested any other charge. The valence-band top is the perfect cell's highest level, moved by r²SCAN's step from its k-point to the true top, and the gap of 6.1 eV is HSE06's by our DFT code.", "As the Fermi level rises through the gap, the defect's charge goes from +2 to +1, then −1, then −3, then −5. (+2/+1) lies 1.54 eV above the valence-band top and 4.57 eV below the conduction-band bottom. (+1/−1) lies 3.32 eV above the valence-band top and 2.79 eV below the conduction-band bottom. It takes more than one electron at once, but there the charge 0 lies 0.07 eV higher, so near that a negative U isn't shown. (−1/−3) lies 4.11 eV above the valence-band top and 2.00 eV below the conduction-band bottom. It takes more than one electron at once, but there the charge −2 lies 0.07 eV higher, so near that a negative U isn't shown. (−3/−5) lies 4.41 eV above the valence-band top and 1.70 eV below the conduction-band bottom. It takes more than one electron at once (negative U), and there the charge −4 lies 0.21 eV higher.", "Counting from the valence-band top, the study from r²SCAN's energies, in the same gap, has (+3/+2) at 0.26 eV; (+2/+1) at 1.91 eV; (+1/0) at 3.06 eV; (0/−1) at 3.39 eV; (−1/−3) at 3.98 eV; (−3/−4) at 4.31 eV; (−4/−5) at 4.36 eV. That study's energy at a charge of −4 isn't plain r²SCAN's, whose self-interaction tends to spread a carrier. The trapped hole's energy is taken from its orbital, as calculated in the same structure without that carrier.", "At a charge of −5, its 4 nearest O (at first 1.69 Å away) move about 0.3 Å outwards. At a charge of −3, its 4 nearest O (at first 1.69 Å away) move by up to 0.2 Å outwards and 0.2 Å inwards, and two O have formed a bond of 1.49 Å. At a charge of −1, one O atom nearby moves 1.7 Å, into the empty site, and then has 2 O at 1.46 Å. At a charge of +1, one O atom nearby moves 1.6 Å, into the empty site, and then has 2 O at 1.41 to 1.49 Å, while one other O atom moves 1.6 Å, and 4 atoms have between them formed 3 O–O bonds of 1.41 to 1.49 Å. At a charge of +2, with one unpaired electron and 97% of the atoms' spin on four O, one O atom nearby moves 2.4 Å, into the empty site, and then has 1 O at 1.31 Å, while one other O atom moves 1.5 Å, and 4 atoms have between them formed 2 O–O bonds of 1.31 Å.", "At a charge of +2, HSE06 leaves a force of 1.7 eV/Å, net of any in the perfect cell, on an atom, so that state might gain up to some tenths of an eV by relaxing. With self-interaction taken out, the study in r²SCAN traps a hole 4.36 eV from the valence-band top, at a charge of −4. Methods can differ by half an eV or more on such a carrier, even on one structure.", "At a charge of −3 or above, the vacancy's holes can bond the anions around it in many ways. So further starting structures brought those anions together, or moved one towards the empty site. The most promising new structures, if any, were also relaxed in r²SCAN, and count where it finds them clearly lower. A still lower one isn't ruled out. At a charge of −5 the correction for the cell's size is 5.8 eV. It takes the charge as a point, and hasn't been tested here at so high a charge, so what rests on that state is less sure than usual.", "HSE06 often makes so wide a gap too narrow, by a few tenths of an eV or, in the widest, by over 2 eV, so levels may lie further from one edge or both than is given, and one just inside the true gap may be missed."]}, "run_times": {"this_property": ["Our DFT code, r²SCAN single point (12 atoms, 4×4×4 k-mesh): 3 s on 4 vCPUs (Intel Xeon 6975P-C).", "Our DFT code, HSE06 single point with band energies (12 atoms, 32 k-points, bands at 2 k-points): 23 s on 16 vCPUs (AMD EPYC).", "Our DFT code, r²SCAN single point with band energies (12 atoms, 5×5×5 k-mesh, bands at 4 k-points): 7 s on 4 vCPUs (AMD EPYC).", "Our DFT code, r²SCAN DFPT Γ-point phonons, permittivity and Born charges with their ground state (12 atoms, 4×4×4 k-mesh, further k-points of its own for the field's response): 17 s on 16 vCPUs (AMD EPYC).", "pydefect, finite-size charge corrections, 91 runs: 2 to 3 s each on 4 vCPUs, summing to 3.6 min.", "Its runs, timed or not, include those on the perfect crystal, and the semilocal search for the defect's structures."]}}